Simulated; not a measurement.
{"material": "amorphous Ta₅₉Al₂₈Bi₁₃ oxide", "family": "optical oxide films and glasses", "design": {"base": "Ta", "second": "Al", "second_percent": 28, "third": "Bi", "third_percent": 13, "fourth": null, "fourth_percent": 0}, "nominal_atomic_percent": {"Al": 9.06, "Bi": 4.21, "O": 67.64, "Ta": 19.09}, "method": "One cell of this glass, which learned potentials quenched from the melt and DFT then relaxed. One cell's values scatter about the glass's. Springs kept the hot anions from pairing. So fast a quench leaves more disorder than a real glass has, and the composition may really crystallise or unmix. VASP then calculated the cells in r²SCAN+rVV10 at one k-point, without spin. A cell counts as relaxed if no force is over 0.15 eV/Å. A learned potential proposes how the ions follow a strain or a field, and directions in which it slides are pinned. That can leave one cell's modulus a fifth too high. The moduli are Voigt's averages, an upper bound. Neighbours are counted within 1.32 times the cation's usual distance to its three nearest anions, and their means are over the cations. The mean bond length averages each kind of bond's median. The formation energy is from the elements' crystals and molecules, whose runs had their own cutoff and k-meshes, with no correction. The electrons' responses are plain r²SCAN's. The spectrum is of independent electrons on a finer mesh, with the empty bands raised by HSE06's shift. Tauc's line is fitted where α is 30,000 to 200,000 per cm, and no gap is given where it ends well below the cells' lowest transitions. The index is at 633 nm, from ε∞ in a finite field, with that spectrum's dispersion.", "check_against_measurements": {"summary": "Against measurements on dense films and bulk glasses of oxides and oxynitrides, this method's mean error, and its root-mean-square error in a change, were: density 1% low and 5% (45 cases); Young's modulus 18% low and 21% (29 cases); index 1% high and 3% (34 cases); dielectric constant κ 3% low and 37% (76 cases); Tauc gap 13% low and 23% (31 cases, and 1 with no value). Over amorphous materials of all sorts, they were 1% high and 2% for 50 bond lengths, and 1% high and 13% for 53 coordination numbers. No formation energy or thermal conductivity was compared.", "properties": {"density": {"bar": "met", "least_change_taken_as_resolved": "12%"}, "Young's modulus": {"bar": "missed, with an error in a change of 21% (23% among films), against a bar of 11% and 64% for predicting no change", "least_change_taken_as_resolved": "26%"}, "refractive index": {"bar": "missed, with an error in a change of 4.1% among films, against a bar of 3.5% and 19% for predicting no change", "least_change_taken_as_resolved": "7%"}, "dielectric constant κ": {"bar": "missed, with an error in a change of 37% (45% among films), against a bar of 15% and 90% for predicting no change", "least_change_taken_as_resolved": "57%"}, "Tauc gap": {"bar": "missed, with an error in a change of 23%, against a bar of 9% and 39% for predicting no change", "least_change_taken_as_resolved": "26%"}, "mean bond length": {"bar": "missed, with an error in a change of 2.7% among films, against a bar of 2% and 22% for predicting no change", "least_change_taken_as_resolved": "4%"}, "mean coordination number": {"bar": "missed, with an error in a change of 13% (15% among films), against a bar of 10% and 69% for predicting no change", "least_change_taken_as_resolved": "17%"}}}, "atoms_in_the_cell": {"Al": 9, "Bi": 5, "O": 66, "Ta": 18}, "density_g_per_cm3": 6.725, "youngs_modulus_gpa": 90.015, "mean_coordination": 5.031, "mean_bond_length_angstrom": 1.962, "formation_energy_ev_per_atom": -2.84, "bulk_modulus_gpa": 60.83, "shear_modulus_gpa": 35.909, "failures": [], "structure_from_the_learned_potential": {"cubic_cell_side_angstrom": 11.215, "positions_angstrom": {"Al": [[8.733, 6.696, 3.919], [5.903, 2.836, 5.543], [1.042, 9.906, 7.067], [9.769, 10.92, 5.584], [7.673, 8.834, 9.69], [5.252, 6.126, 5.418], [8.665, 3.564, 4.68], [7.946, 5.031, 6.709], [10.144, 2.994, 10.577]], "Bi": [[3.454, 4.208, 7.077], [1.307, 6.924, 4.128], [4.487, 0.607, 8.159], [5.796, 6.497, 8.842], [2.331, 8.92, 10.069]], "O": [[4.195, 10.183, 6.295], [2.617, 2.449, 1.475], [9.245, 4.488, 10.756], [8.732, 5.526, 8.179], [5.09, 0.859, 1.669], [6.838, 9.719, 10.985], [9.933, 10.966, 0.319], [0.714, 4.06, 3.367], [0.835, 1.374, 3.726], [7.723, 6.2, 2.537], [6.643, 1.179, 8.284], [3.662, 6.41, 6.254], [0.537, 9.202, 8.686], [2.426, 6.861, 10.242], [10.234, 3.203, 5.206], [6.452, 5.922, 6.838], [11.177, 9.942, 2.588], [2.097, 11.083, 7.838], [4.51, 1.928, 10.617], [10.859, 0.381, 8.942], [2.07, 0.7, 10.392], [4.225, 10.3, 0.177], [3.038, 2.252, 8.325], [11.101, 6.104, 9.543], [1.859, 8.454, 6.502], [6.649, 10.585, 5.715], [5.442, 7.995, 5.769], [2.238, 3.845, 5.438], [1.267, 7.156, 2.041], [9.91, 6.741, 0.64], [5.208, 5.396, 0.778], [0.306, 8.95, 0.059], [0.483, 3.037, 9.642], [7.363, 7.0, 10.188], [9.205, 0.981, 6.665], [5.071, 6.343, 3.641], [5.984, 4.295, 9.383], [3.964, 8.44, 8.502], [2.301, 10.999, 1.89], [4.885, 1.575, 6.28], [3.31, 4.341, 10.307], [9.253, 0.033, 3.928], [0.308, 10.557, 5.569], [1.025, 4.695, 0.544], [7.544, 0.245, 1.739], [5.111, 4.327, 5.287], [7.781, 7.857, 4.753], [6.914, 8.506, 8.084], [8.665, 5.326, 5.054], [8.552, 10.437, 9.168], [1.773, 5.019, 8.051], [10.645, 2.447, 0.995], [9.059, 9.521, 6.409], [6.339, 3.101, 1.003], [8.925, 8.878, 1.996], [9.385, 8.311, 9.798], [3.164, 0.245, 4.356], [8.956, 2.185, 9.61], [0.778, 2.014, 6.817], [5.855, 1.746, 4.074], [8.042, 2.896, 3.21], [5.578, 8.266, 1.57], [2.071, 8.912, 3.963], [7.536, 3.341, 6.072], [10.394, 7.213, 3.553], [5.497, 10.217, 3.299]], "Ta": [[7.298, 8.915, 6.196], [10.829, 7.933, 1.611], [5.011, 3.77, 10.83], [3.284, 0.856, 0.578], [8.446, 0.948, 8.364], [1.267, 1.532, 8.602], [9.274, 6.12, 9.939], [6.724, 1.887, 2.309], [1.573, 5.247, 9.875], [5.783, 10.152, 1.234], [4.991, 11.207, 4.787], [5.963, 6.518, 2.074], [3.717, 8.35, 6.688], [9.397, 10.619, 2.155], [0.771, 2.736, 5.044], [10.403, 9.971, 9.939], [0.932, 3.3, 1.699], [1.57, 10.684, 3.598]]}}, "structure_relaxed_by_dft": {"cubic_cell_side_angstrom": 11.141, "positions_angstrom": {"Al": [[8.667, 6.653, 3.865], [5.885, 2.818, 5.518], [0.987, 9.814, 7.016], [9.683, 10.868, 5.535], [7.61, 8.772, 9.648], [5.199, 6.091, 5.324], [8.634, 3.554, 4.685], [7.864, 5.02, 6.694], [10.087, 2.971, 10.575]], "Bi": [[3.473, 4.194, 7.084], [1.342, 6.817, 4.151], [4.5, 0.612, 8.203], [5.72, 6.478, 8.81], [2.331, 8.857, 9.991]], "O": [[4.104, 10.123, 6.247], [2.688, 2.488, 1.435], [9.147, 4.435, 10.779], [8.612, 5.506, 8.181], [5.047, 0.873, 1.643], [6.783, 9.685, 10.905], [9.92, 10.94, 0.309], [0.79, 4.151, 3.383], [0.833, 1.465, 3.57], [7.702, 6.129, 2.469], [6.624, 1.162, 8.284], [3.57, 6.368, 6.081], [0.511, 9.099, 8.63], [2.411, 6.785, 10.19], [10.22, 3.284, 5.213], [6.379, 5.931, 6.774], [11.125, 9.848, 2.6], [2.053, 10.955, 7.825], [4.526, 1.832, 10.447], [10.722, 0.365, 8.805], [2.017, 0.708, 10.319], [4.167, 10.207, 0.167], [3.012, 2.237, 8.222], [10.992, 6.054, 9.492], [1.736, 8.335, 6.433], [6.589, 10.522, 5.718], [5.376, 7.958, 5.679], [2.324, 3.744, 5.411], [1.321, 7.101, 2.048], [9.856, 6.693, 0.675], [5.149, 5.371, 0.664], [0.328, 8.887, 0.067], [0.458, 3.012, 9.574], [7.28, 6.968, 10.215], [9.138, 1.016, 6.591], [5.042, 6.252, 3.546], [5.97, 4.226, 9.261], [3.915, 8.317, 8.382], [2.285, 10.945, 1.887], [4.891, 1.565, 6.278], [3.283, 4.27, 10.153], [9.196, 0.083, 3.893], [0.313, 10.512, 5.491], [1.025, 4.606, 0.55], [7.495, 0.243, 1.722], [5.09, 4.295, 5.247], [7.726, 7.863, 4.641], [6.849, 8.425, 8.052], [8.568, 5.319, 5.036], [8.493, 10.345, 9.111], [1.715, 4.968, 7.964], [10.59, 2.402, 1.052], [9.001, 9.46, 6.37], [6.283, 3.107, 1.0], [8.879, 8.845, 1.962], [9.314, 8.232, 9.767], [3.1, 0.345, 4.367], [8.906, 2.161, 9.603], [0.778, 1.944, 6.737], [5.811, 1.757, 4.047], [8.023, 2.876, 3.213], [5.557, 8.219, 1.57], [2.178, 8.87, 3.968], [7.502, 3.319, 6.077], [10.344, 7.165, 3.56], [5.439, 10.186, 3.295]], "Ta": [[7.228, 8.834, 6.145], [10.8, 7.879, 1.645], [4.986, 3.707, 10.7], [3.259, 0.845, 0.58], [8.44, 0.944, 8.322], [1.245, 1.498, 8.54], [9.172, 6.065, 9.949], [6.692, 1.894, 2.302], [1.529, 5.182, 9.805], [5.74, 10.098, 1.239], [4.93, 0.031, 4.793], [5.945, 6.448, 1.983], [3.623, 8.294, 6.563], [9.354, 10.588, 2.121], [0.807, 2.734, 4.998], [10.332, 9.878, 9.873], [0.962, 3.243, 1.766], [1.56, 10.605, 3.615]]}}, "run_times": ["melt and quench on the learned potential PET-MAD-S 1.6 (with VASP's single points, to correct its pressure), 6 runs (98 to 99 atoms): 3,239 to 3,621 s each on 4 vCPUs (Intel Xeon).", "r²SCAN+rVV10 relaxation in VASP, 6 runs (98 to 99 atoms): 414 to 1,096 s each on 16 vCPUs (AMD EPYC, Intel Xeon).", "r²SCAN response to a field in VASP, 4 runs (99 atoms): 1,147 to 2,646 s each on 16 vCPUs (AMD EPYC, Intel Xeon).", "r²SCAN response to a field in VASP (again, by damped steps, as the Born charges had missed their sum rule), 4 runs (99 atoms): 1,669 to 3,709 s each on 16 vCPUs (AMD EPYC, Intel Xeon).", "r²SCAN+rVV10 force constants in VASP, 4 runs (99 atoms): 473 to 746 s each on 16 vCPUs (AMD EPYC, Intel Xeon).", "r²SCAN+rVV10 elastic constants in VASP, 6 runs (98 to 99 atoms): 719 to 1,273 s each on 16 vCPUs (AMD EPYC, Intel Xeon).", "HSE06 levels in VASP, 4 runs (99 atoms): 192 to 308 s each on 16 vCPUs (AMD EPYC, Intel Xeon).", "r²SCAN optical spectrum in VASP, 4 runs (99 atoms): 426 to 848 s each on 16 vCPUs (AMD EPYC, Intel Xeon)."]}